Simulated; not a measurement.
{"formula": "Hf4InGaP2", "space_group": "P-6m2", "property": "optical response and colour of a metal", "method": {"name": "r²SCAN", "program": "dft", "known_error": "In our tests on 21 metals, its reflectance near 633 nm missed the measured one by 4 percentage points in the median, but by 19 to 28 in copper, TiN and AuAl₂, and in an earlier test by 38 in VN."}, "notes": ["The spectrum is that of independent particles, without local fields or spin–orbit coupling. The free electrons' damping isn't calculated, but taken as 0.1 eV. The transitions between bands are smeared by 0.1 eV, and their lifetimes, which would smooth peaks and dips, are left out.", "A reflectance is a flat surface's at normal incidence, and the colour is that of its mirror reflection in daylight. They and ε are means over polarisations. The film is free-standing and has that mean ε, and the sunlight is AM1.5G. The sphere is far smaller than the wavelength, and a value for a range is a mean over photon energy. The dip is the lowest clear local minimum from 390 to 750 nm, and its place is only rough.", "The lowest plasmon is taken as the first energy at which ε₁ rises through zero with an ε₂ under 2, or under 5 if that zero is sharp. The strongest peak of energy loss can lie far higher. Over 8 eV ε₁ often grazes zero, so the plasmon can be many eV wide, and another zero could have counted. Its energy hasn't been tested against measurement."], "values": {"unscreened_plasma_energy_of_free_electrons_eV": 3.07, "least_unscreened_plasma_energy_over_polarisations_eV": 2.52, "polarisation_of_plasmon_and_onset": "across c", "lowest_plasmon_eV": 18.01, "interband_onset_eV": null, "reflectance_percent": {"450 nm": 51, "550 nm": 52, "633 nm": 49, "650 nm": 49}, "permittivity_at_633_nm": {"ε1": 4.7, "ε2": 19}, "dip_in_reflectance": {"wavelength_nm": 610, "reflectance_percent": 49}, "interband_ε2": {"0.5 eV": 51, "0.75 eV": 39, "1 eV": 33, "1.25 eV": 27, "1.5 eV": 23, "2 eV": 19, "3 eV": 15, "5 eV": 9.6}, "colour_CIELAB": {"L*": 77, "a*": -3, "b*": 0, "C*": 3}, "sunlight_absorbed_by_an_opaque_piece_percent": 46, "daylight_through_a_10_nm_film_percent": 22, "width_of_hyperbolic_range_eV": 0.0, "absorption_of_a_small_sphere_in_water_um2_per_um3": {"400 to 700 nm": 13, "700 to 1350 nm": 5.4}, "mean_interband_ε2_from_800_to_2500_nm": 33}, "structure": {"cell": {"a": 3.549, "c": 14.499}, "sites": [["Hf", "2g", 0, 0, 0.3626], ["Hf", "2h", "1/3", "2/3", 0.1589], ["In", "1a", 0, 0, 0], ["Ga", "1d", "1/3", "2/3", 0.5], ["P", "2i", "2/3", "1/3", 0.2602]], "relaxed_in": "r²SCAN", "starting_structure": "a calculated one from the Open Quantum Materials Database"}, "ground_state": {"method": "r²SCAN", "program": "dft", "energy_above_hull_meV_per_atom": 70, "magnetic_order": "none"}, "notes_on_the_results": {"notes": ["The free electrons' plasma energy is 3.07 eV (3.3 across c and 2.5 along c). The plasmon is given for light polarised across c, where the crystal conducts best. That polarisation's ε₁ first rises through zero at 0.52 eV, but with an ε₂ of 47 that is too damped to count as a plasmon. The lowest zero that is sharp, or has little loss, is the plasmon at 18.01 eV.", "For light polarised across c, the ε₂ of the transitions between bands is already over 1 at 0.3 eV, the lowest energy that is looked at, so no onset is given. A clear window, in which it stays under 1 just above the plasmon, is looked for only where the plasmon lies under 5 eV.", "At 633 nm, by axis, ε is 2.8 + 22i across c and 8.4 + 12i along c. Depending on the polarisation, it reflects 53% across c and 40% along c, a contrast of 13 points.", "The absorption of a small sphere of it in water has no strong, clear peak between 0.5 and 5 eV, but rises to 52 μm² per μm³ by 5 eV. The sphere's plasmon needs ε₁ near −3.5 and a small ε₂.", "From 2.37 eV to 3.58 eV, ε₁ is negative for one polarisation and positive for another, and that is the widest of several such stretches. But to count as hyperbolic it has to be larger in size than ε₂ in both, and no such range is 0.05 eV wide. Within that stretch it comes nearest at 2.88 eV, where ε is −1.7 + 15i across c and 3.2 + 19i along c."]}, "run_times": {"this_property": ["r²SCAN single point with independent-particle optics (8 atoms, 432 k-points, 137 bands, k·p interpolation between the k-points): 63 s on 4 vCPUs (AMD EPYC)."]}}